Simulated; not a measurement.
{"formula": "Rb2Ti4O9", "space_group": "C2/m", "property": "dielectric response", "method": {"name": "r²SCAN perturbation theory, at 0 K", "program": "dft", "known_error": "In our tests against measurements, in r²SCAN, electronic permittivities under 5, in transition metals' compounds, were typically 10% off (4 crystals), and static ones under 20 were 4% off (85, mostly measured at room temperature)."}, "notes": ["The indices and the reflectance, at normal incidence, hold well below the gap and above the vibrations, and the polarisability is by Clausius and Mossotti's relation. A single permittivity is a mean over directions, and the single index and the reflectance follow from the mean electronic permittivity. The principal indices are listed lowest first, and the birefringence is their spread.", "Tensors have x along a and y in the plane of a and b, and a Born tensor is that of the atom at its site's listed position, with a row for each direction of the field. An element's sites are numbered in the structure's order.", "The listed frequencies are harmonic, at Γ and transverse, with each degenerate set given once. Stability away from Γ wasn't calculated.", "The remaining notes are on the crystal's structure and ground state.", "In a wide-gap oxide of Ti, V, Nb, Ta, Mo or W, the gap in r²SCAN is typically 0 to 15% below the measured edge of absorption, by our tests."], "caution": "Some of these results are doubtful; see the notes after them.", "structure": {"cell": {"a": 19.095, "b": 3.794, "c": 12.07, "beta": 106.6}, "sites": [["Rb", "4i", 0.0205, 0, 0.331], ["Rb", "4i", 0.0839, 0, 0.0825], ["Ti", "4i", 0.2537, 0, 0.8342], ["Ti", "4i", 0.2952, 0, 0.6035], ["Ti", "4i", 0.3347, 0, 0.3756], ["Ti", "4i", 0.373, 0, 0.1394], ["O", "4i", 0.1544, 0, 0.8565], ["O", "4i", 0.1942, 0, 0.6414], ["O", "4i", 0.2305, 0, 0.4217], ["O", "4i", 0.2668, 0, 0.2001], ["O", "4i", 0.3145, 0, 0.9735], ["O", "4i", 0.3348, 0, 0.7565], ["O", "4i", 0.3727, 0, 0.5374], ["O", "4i", 0.4094, 0, 0.3172], ["O", "4i", 0.459, 0, 0.1215]], "relaxed_in": "r²SCAN", "starting_structure": "a calculated one from the Materials Cloud three-dimensional crystals database, as copied in the data set Massive Atomic Diversity"}, "values": {"static_permittivity": 18.6, "electronic_permittivity": 4.1, "ionic_permittivity": 14.5, "refractive_index": 2.03, "principal_refractive_indices": [1.859, 2.077, 2.131], "birefringence": 0.271, "reflectance_below_the_gap": 0.115, "electronic_polarisability_Å3_per_formula_unit": 25.4, "static_permittivity_tensor": [[11.0, 0, -6.1], [0, 19.7, 0], [-6.1, 0, 25.2]], "electronic_permittivity_tensor": [[3.61, 0, -0.37], [0, 4.31, 0], [-0.37, 0, 4.39]], "born_charges_e": [{"site": "Rb1", "mean": 1.38, "tensor": [[1.76, 0, 0.55], [0, 1.26, 0], [0.32, 0, 1.14]]}, {"site": "Rb2", "mean": 1.36, "tensor": [[1.51, 0, -0.21], [0, 1.28, 0], [0.15, 0, 1.28]]}, {"site": "Ti1", "mean": 4.82, "tensor": [[3.59, 0, -0.19], [0, 5.58, 0], [-0.79, 0, 5.3]]}, {"site": "Ti2", "mean": 4.73, "tensor": [[3.3, 0, -1.16], [0, 5.45, 0], [-1.71, 0, 5.45]]}, {"site": "Ti3", "mean": 4.62, "tensor": [[3.3, 0, -1.28], [0, 5.2, 0], [-1.48, 0, 5.37]]}, {"site": "Ti4", "mean": 4.82, "tensor": [[3.77, 0, -0.83], [0, 5.17, 0], [0.22, 0, 5.53]]}, {"site": "O1", "mean": -2.54, "tensor": [[-1.94, 0, 0.31], [0, -4.35, 0], [0.44, 0, -1.33]]}, {"site": "O2", "mean": -2.52, "tensor": [[-1.43, 0, 0.19], [0, -4.37, 0], [0.42, 0, -1.77]]}, {"site": "O3", "mean": -2.58, "tensor": [[-1.34, 0, 0.2], [0, -4.56, 0], [0.35, 0, -1.83]]}, {"site": "O4", "mean": -2.64, "tensor": [[-1.28, 0, 0.17], [0, -4.59, 0], [0.12, 0, -2.04]]}, {"site": "O5", "mean": -2.41, "tensor": [[-1.11, 0, -0.5], [0, -1.18, 0], [-1.37, 0, -4.93]]}, {"site": "O6", "mean": -2.34, "tensor": [[-1.81, 0, 0.66], [0, -1.24, 0], [0.83, 0, -3.98]]}, {"site": "O7", "mean": -2.44, "tensor": [[-2.29, 0, 0.78], [0, -1.21, 0], [1.22, 0, -3.8]]}, {"site": "O8", "mean": -2.26, "tensor": [[-2.65, 0, 0.94], [0, -1.22, 0], [1.27, 0, -2.91]]}, {"site": "O9", "mean": -2.01, "tensor": [[-3.38, 0, 0.37], [0, -1.19, 0], [0.01, 0, -1.48]]}], "infrared_active_frequencies_cm-1": [58, 72, 77, 97, 99, 113, 125, 127, 170, 194, 214, 219, 231, 241, 244, 263, 266, 271, 285, 291, 292, 305, 310, 321, 345, 382, 402, 415, 427, 466, 467, 493, 528, 549, 569, 608, 613, 656, 737, 800, 804, 914], "permittivity_that_each_adds": [1.13, 0.0, 0.04, 0.24, 0.65, 1.03, 0.03, 0.04, 0.0, 0.0, 0.82, 0.33, 0.91, 0.03, 0.56, 0.0, 0.02, 0.42, 2.02, 0.04, 1.17, 0.99, 0.14, 0.02, 0.16, 0.07, 0.31, 2.07, 0.05, 0.02, 0.25, 0.02, 0.04, 0.01, 0.11, 0.15, 0.0, 0.27, 0.14, 0.01, 0.17, 0.03], "other_optical_frequencies_cm-1": [58, 66, 71, 82, 86, 113, 114, 130, 143, 152, 169, 185, 196, 201, 222, 230, 252, 261, 263, 274, 275, 289, 291, 299, 315, 327, 339, 355, 375, 387, 437, 443, 459, 479, 490, 504, 531, 588, 619, 634, 645, 744, 808, 856, 863], "highest_polar_longitudinal_frequency_cm-1": 941}, "ground_state": {"method": "r²SCAN", "program": "dft", "energy_above_hull_meV_per_atom": 0, "magnetic_order": "none"}, "notes_on_the_results": {"notes": ["The k-mesh may be coarse for the vibrations. It wasn't refined further, since a small error in their forces would change the static permittivity by under 4%.", "Of the 14.5 that the ions add to the mean permittivity, 2.07 comes from the vibration at 415 cm⁻¹ (kinetic energy 89% O and 11% Ti), 2.02 from that at 285 cm⁻¹ (68% O and 32% Ti) and 1.17 from that at 292 cm⁻¹ (60% O and 40% Ti). The lowest vibration that adds 0.1 or more is at 58 cm⁻¹ (75% Rb, 13% Ti and 12% O), and adds 1.13. The polar vibrations' mean frequency, weighted by what each adds and taken over inverse squares, is 150 cm⁻¹.", "The lowest optical vibration's kinetic energy is 98% Rb, and the highest one's 80% O and 20% Ti.", "The structure's symmetry forbids piezoelectricity."]}, "run_times": {"this_property": ["r²SCAN DFPT Γ-point phonons, permittivity and Born charges with their ground state (30 atoms, 24 k-points, further k-points of its own for the field's response): 2.8 min on 4 vCPUs (AMD EPYC 9R45)."]}}